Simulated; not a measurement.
{"title": "SiHCl₃(g) → SiHCl₂* + Cl*, at an atom of a step's edge and the lower terrace's nearest (bare Si and bare C) on otherwise H-covered 4H-SiC(000-1) with bilayer steps", "sort": "dissociative adsorption", "process": "epitaxy on 4H-SiC from the vapour, or its doping, pretreatment or contamination", "equation": "SiHCl₃(g) → SiHCl₂* + Cl*", "surface": "H-covered 4H-SiC(000-1) with bilayer steps: the face that ends in C, with a strip of the top bilayer, four zigzag chains wide, that runs along ⟨11-20⟩ and repeats every eight. The slab is two atomic layers thinner between the strips. The site is at the edge that ends in atoms with one dangling bond each. At the other edge, a top atom of Si is bonded to the lower terrace, and one of C bears two H. The terraces are far narrower than an off-axis wafer's, and only one of the polytype's two sorts of bilayer is on top. Each dangling bond bears H, except at the reacting site. The site is an atom of a step's edge and the lower terrace's nearest (Si and C), which are bare. What it costs to uncover a site isn't counted. In the equation, * marks a group on the surface.", "molecules": ["trichlorosilane"], "series": [{"series": "dissociative adsorption, as the reaction changes (crystal: 4H-SiC; face: (000-1) with bilayer steps; cover of the other sites: H; at an atom of a step's edge and the lower terrace's nearest (bare Si and bare C))", "what_changes": "the reaction", "here": "SiHCl₃(g) → SiHCl₂* + Cl*"}, {"series": "dissociative adsorption, as the face changes (reaction: SiHCl₃(g) → SiHCl₂* + Cl*; crystal: 4H-SiC; cover of the other sites: H; site: an atom of a step's edge and the lower terrace's nearest)", "what_changes": "the face", "here": "(000-1) with bilayer steps, at an atom of a step's edge and the lower terrace's nearest (bare Si and bare C)"}, {"series": "dissociative adsorption, as the site changes (reaction: SiHCl₃(g) → SiHCl₂* + Cl*; crystal: 4H-SiC; face: (000-1) with bilayer steps; cover of the other sites: H)", "what_changes": "the site", "here": "at an atom of a step's edge and the lower terrace's nearest (bare Si and bare C)"}], "method": {"slab": "The slab has 6 atomic layers, and was built at the bulk's r²SCAN+rVV10 lattice constants. Its lowest two layers are held, as is the underside's ending of H. The top's reconstruction and cover were chosen, and weren't tested against others. For this record DFT relaxed all but the 96 held atoms of the slab's 230 (Si₈₀C₈₀H₇₀), in a periodic cell of 12.30 by 21.30 Å at 90° (2.62 nm²) that is 25 Å high.", "dft": "Plane-wave PAW DFT in our DFT code, with a cutoff of 510 eV (around which the plane waves fade out), the single k-point (0.25, 0.25), Gaussian smearing of 0.02 eV and a dipole correction. Each gas is one molecule in a box, at the same cutoff. Structures were converged on r²SCAN+rVV10's own forces, to 0.03 eV/Å unless a doubt says otherwise, by our optimiser, in which a learned potential only chooses the next point. Each energy is then a single point with a search for lower electronic states, magnetic ones included. The values in HSE06-D3(BJ), rev-vdW-DF2 and RPBE are such single points on r²SCAN+rVV10's structures, and not those methods' own minima or saddles. RPBE has no dispersion term, so can put a state that dispersion binds, as it does a large adsorbed molecule, far too high.", "search": "Paths were searched with the potential PET-MAD (PET-MAD-S 1.6, learned from r²SCAN without spin), with D3(BJ) added. From 2 choices of reacting atoms it relaxed 285 poses with the bonds half made, tried to climb from 8 of them to saddles, and drove the bonds from 30 other starts, and found 19 paths, repeats included. The choices were of these sorts: SiHCl₂ goes to the Si atom and Cl to the C atom; SiHCl₂ goes to the C atom and Cl to the Si atom. DFT puts this surface lowest with opposed spins on its two bare atoms, but the potential knows no spin and searched on the closed shell's structure, so a radical's route could have been missed. 3 of the lowest paths were then tried in DFT. The record gives one that runs downhill from the gas if there is one, and otherwise the lowest, preferring those without side reactions. Each saddle has a negative curvature in DFT, and was followed down on both sides. A lower path, or another reaction altogether, may exist. Any barrier between the gas and the path's start wasn't searched for in DFT.", "zero_point_terms": "They are harmonic, from the vibrations of 15 atoms at and around the reacting bonds, with all the others held. Each is for r²SCAN+rVV10's own states, and needn't suit a method whose value is between others."}, "known_errors": ["This sort of step missed our check against measurements. Against 3 measured activation energies of hydrides' and HCl's sticking on Si(001) and Ge(001), with zero-point terms added and the lowest of our mechanisms for each, r²SCAN+rVV10 was off by 0.33 eV on average (98% of their mean size), and too low in each. On the same structures the error was 0.26 eV (77%) in HSE06-D3(BJ), 0.21 eV (62%) in rev-vdW-DF2, 0.19 eV (57%) in RPBE. An apparent activation energy of sticking is only a rough measure of the saddle's energy from the gas.", "In 94 random steps of this kind, a second search with two to four times the tries found a path more than 0.1 eV lower, or one with no barrier, in 6, where barriers averaged 1.0 eV. Six slower ones hadn't ended, and neither search can find a mechanism that wasn't among its routes.", "On our structures, mostly of non-metals, VASP's single points repeated 133 of r²SCAN+rVV10's barriers to 0.008 eV on average (1% of their mean size), and 159 reaction energies to 0.012 eV (1%). A finer k-mesh moved such values by under 0.01 eV on average (under 1%), and by 0.17 eV at most.", "Energies are electronic ones, extrapolated to no smearing, with no zero-point, thermal or entropy terms and no spin–orbit coupling. They hold for this slab and coverage, and the slab's size wasn't varied for this case."], "doubts": ["Some of these results are doubtful; see the notes after them."], "reacting_bonds": {"site_and_mechanism": "SiHCl₂ goes to the Si atom and Cl to the C atom", "bonds_to_form": ["Si231–Si19", "Cl232–C42"], "bonds_to_break": ["Si231–Cl232"]}, "outcome": "One saddle was found on the path.", "values": [{"quantity": "barrier"}, {"quantity": "saddle's energy from the gas"}, {"quantity": "reverse barrier"}, {"quantity": "largest rise"}, {"quantity": "adsorption energy", "definition": "The energy of the adsorbed complex less that of the reactants apart. It's negative where the gas binds, before it reacts. Only places near the reacting sites were searched.", "eV": {"r²SCAN+rVV10": -0.48, "HSE06-D3(BJ)": -0.71, "rev-vdW-DF2": -0.46, "RPBE": 0.21}, "agreement": "The slab's 3 methods with dispersion agree on the sign, and span 0.25 eV, or 52% of r²SCAN+rVV10's value. RPBE, without dispersion, has the opposite sign to r²SCAN+rVV10.", "zero_point_term_to_add_eV": {"r²SCAN+rVV10": 0.01}}, {"quantity": "reaction energy", "definition": "The energy of the path's end less that of the reactants apart. It's negative where the step releases energy. The product is the minimum in which this path ends, and may not be the lowest.", "eV": {"r²SCAN+rVV10": -1.34, "HSE06-D3(BJ)": -1.87, "rev-vdW-DF2": -1.49, "RPBE": -0.24}, "agreement": "The slab's 3 methods with dispersion agree on the sign, and span 0.53 eV, or 40% of r²SCAN+rVV10's value. RPBE, without dispersion, has the same sign as r²SCAN+rVV10.", "zero_point_term_to_add_eV": {"r²SCAN+rVV10": 0.05}}, {"quantity": "reaction energy to the lowest product found", "definition": "The same equation's energy, to the lowest product of a separate search over sites and conformers, which a learned potential proposed and DFT relaxed. No path to that product was calculated. This case's series take this value. Its route or site, before it relaxed: SiHCl₂ goes to the C atom and Cl to the Si atom. In it Si19 is bonded to C3, C2, C47 and Cl232; C42 is bonded to Si70, Si74, Si231 and Si75; Si231 is bonded to H235, C42, Cl233 and Cl234; Cl232 is bonded to Si19.", "eV": {"r²SCAN+rVV10": -1.97, "HSE06-D3(BJ)": -2.6, "rev-vdW-DF2": -1.98, "RPBE": -0.43}, "agreement": "The slab's 3 methods with dispersion agree on the sign, and span 0.63 eV, or 32% of r²SCAN+rVV10's value. RPBE, without dispersion, has the same sign as r²SCAN+rVV10."}], "states": {"about": "All of these are r²SCAN+rVV10's, unless a key names another method. An atom's number is its place in the cell, and a bonded neighbour is any atom within about 1.3 times the sum of the covalent radii, which at a saddle can be a mere contact. Energies count from the surface before the step, with any arriving gas far away. An imaginary wavenumber is from DFT's curvature along a direction that the optimiser's model gave, so its size is a lower limit. Stiff vibrations are the harmonic ones above 1300 cm⁻¹, of the atoms around the reacting bonds alone. Atoms' moments are Hirshfeld's. A slab's gap and edges are those of the whole thin slab at its k-points, surface states and underside included, so they aren't the material's own. Those points omit Γ, so they can overstate even the slab's gap, and serve only to compare states. Where a molecule has no bound empty level, its LUMO is a state of its box. The dipole is the whole cell's, and is positive where its positive end is on top.", "in_order": [{"state": "the surface before the step", "is": "a minimum", "stiff_vibrations_per_cm": [3015, 3017], "bonded_neighbours_Å": {"Si19": "C2 1.87, C47 1.87, C3 1.87", "C42": "Si75 1.83, Si74 1.84, Si70 1.84"}, "bader_charges_e": {"Si19": 2.2, "C42": -2.34}, "moments_muB": {"cell": 0.0, "C42": -0.54, "Si19": 0.52}, "gap_eV": {"r²SCAN+rVV10": 0.94, "HSE06-D3(BJ)": 1.42}, "band_edges_from_the_vacuum_eV": {"r²SCAN+rVV10": {"highest_filled": -3.8, "lowest_empty": -2.86}, "HSE06-D3(BJ)": {"highest_filled": -4.03, "lowest_empty": -2.61}}, "dipole_e_Å": 2.48}, {"state": "the arriving gas", "is": "a molecule of SiHCl₃", "lengths_Å": {"Si231–Cl232": 2.03}, "stiff_vibrations_per_cm": [2303], "bonded_neighbours_Å": {"Si231": "H235 1.47, Cl234 2.03, Cl232 2.03, Cl233 2.03", "Cl232": "Si231 2.03"}, "bader_charges_e": {"Si231": 2.97, "Cl232": -0.77}, "homo_lumo_gap_eV": {"r²SCAN+rVV10": 7.45, "HSE06-D3(BJ)": 8.21}}, {"state": "the adsorbed complex", "is": "a minimum off the path, the lowest that was found with the gas whole, which may lie at another site", "energy_eV": -0.48, "lengths_Å": {"Si231–Cl232": 2.04, "H235–C42": 2.49, "Cl234–H225": 2.92}, "stiff_vibrations_per_cm": [2263, 3014, 3018], "bonded_neighbours_Å": {"C42": "Si75 1.84, Si74 1.84, Si70 1.85", "H225": "C43 1.10", "Si231": "H235 1.47, Cl233 2.04, Cl234 2.04, Cl232 2.04", "Cl232": "Si231 2.04", "Cl234": "Si231 2.04", "H235": "Si231 1.47"}, "bader_charges_e": {"C42": -2.31, "H225": 0.02, "Si231": 2.93, "Cl232": -0.78, "Cl234": -0.78, "H235": -0.65, "sum over the atoms from the gas": -0.05}, "moments_muB": {"cell": 0.0, "C42": -0.55, "Si19": 0.51}, "gap_eV": {"r²SCAN+rVV10": 0.87, "HSE06-D3(BJ)": 1.39}, "dipole_e_Å": 2.27}, {"state": "the path's start", "is": "a minimum", "energy_eV": 0.49, "lengths_Å": {"Si231–Si19": 2.96, "Cl232–C42": 3.08, "Si231–Cl232": 2.18}}, {"state": "the saddle", "is": "a saddle", "energy_eV": 0.59, "lengths_Å": {"Si231–Si19": 2.64, "Cl232–C42": 2.85, "Si231–Cl232": 2.23}, "angles_deg": {"Cl232–Si231–Si19": 88, "Si231–Cl232–C42": 124}, "imaginary_wavenumber_per_cm": 204, "stiff_vibrations_per_cm": [2229, 3028, 3044], "bonded_neighbours_Å": {"Si19": "C3 1.85, C2 1.85, C47 1.90, Si231 2.64", "C42": "Si75 1.83, Si74 1.84, Si70 1.84", "Si231": "H235 1.47, Cl234 2.09, Cl232 2.23, Cl233 2.23, Si19 2.64", "Cl232": "Si231 2.23"}, "bader_charges_e": {"Si19": 2.32, "C42": -2.24, "Si231": 2.3, "Cl232": -0.69, "sum over the atoms from the gas": -0.57}, "moments_muB": {"cell": 0.0, "C42": -0.51, "Si231": 0.16, "Si19": 0.13}, "gap_eV": {"r²SCAN+rVV10": 0.26, "HSE06-D3(BJ)": 0.61}, "dipole_e_Å": 1.54}, {"state": "the path's end", "is": "a minimum", "energy_eV": -1.34, "lengths_Å": {"Si231–Si19": 2.42, "Cl232–C42": 1.83, "Si231–Cl232": 2.9}, "stiff_vibrations_per_cm": [2215, 3005, 3033], "bonded_neighbours_Å": {"Si19": "C3 1.86, C2 1.87, C47 1.93, Si231 2.42", "C42": "Cl232 1.83, Si70 1.87, Si75 1.89, Si74 1.89", "Si231": "H235 1.48, Cl234 2.08, Cl233 2.10, Si19 2.42", "Cl232": "C42 1.83"}, "bader_charges_e": {"Si19": 2.42, "C42": -1.92, "Si231": 1.88, "Cl232": -0.34, "sum over the atoms from the gas": -0.69}, "gap_eV": {"r²SCAN+rVV10": 3.26, "HSE06-D3(BJ)": 3.87}, "dipole_e_Å": 1.8}]}, "structures": {"about": "Positions in Å of the reacting groups and the atoms that hold them, with the vacuum along +z. The slab is periodic in its plane, so two bonded atoms may be printed a cell apart. The minima and saddles are r²SCAN+rVV10's.", "the path's start": "C2 4.57 9.75 13.14; C3 7.72 9.76 13.12; Si19 6.15 8.99 12.57; C42 4.61 6.22 10.43; C47 6.15 8.86 10.69; Si70 4.61 4.43 10.01; Si74 3.06 7.11 10.01; Si75 6.16 7.10 10.01; Si231 5.96 7.19 14.92; Cl232 5.68 5.78 13.29; Cl233 6.35 9.03 16.01; Cl234 4.11 6.85 15.80; H235 7.06 6.45 15.54", "the saddle": "C2 4.57 9.76 13.14; C3 7.72 9.77 13.11; Si19 6.14 8.95 12.61; C42 4.61 6.22 10.40; C47 6.14 8.86 10.71; Si70 4.61 4.42 10.01; Si74 3.06 7.11 10.01; Si75 6.17 7.10 10.01; Si231 5.94 7.21 14.59; Cl232 5.38 5.66 13.09; Cl233 6.49 8.89 15.95; Cl234 4.15 6.93 15.62; H235 7.10 6.41 15.00", "the path's end": "C2 4.60 9.75 13.15; C3 7.72 9.82 13.11; Si19 6.18 8.90 12.62; C42 4.61 6.18 10.53; C47 6.15 8.85 10.70; Si70 4.61 4.39 9.97; Si74 3.05 7.11 10.00; Si75 6.17 7.10 10.00; Si231 6.48 7.09 14.21; Cl232 4.60 5.90 12.34; Cl233 7.81 7.75 15.70; Cl234 4.76 6.77 15.34; H235 7.03 5.76 13.86"}, "notes_on_the_results": {"doubts": ["The path's start lies 0.96 eV above the adsorbed complex. No path up to it was converged, so a higher saddle may lie there. Or a much easier way may start from that complex.", "Another proposed path, which might be lower, came to nothing in DFT. A fragment took another site first.", "One of the potential's lowest adsorbed complexes reacted as DFT relaxed it, by this step or another, so there may be a way with no barrier, or a deeper well before the saddle.", "The total spin changes between the reactants apart and the path's start. The crossing between the spin states wasn't calculated, and may lie higher or slow the step.", "The total spin changes between the path's start and the saddle. The crossing between the spin states wasn't calculated, and may lie higher or slow the step."]}, "run_times": ["relaxations with the learned potential PET-MAD and D3(BJ) (230 atoms): 41 s on 8 vCPUs (Intel Xeon).", "r²SCAN+rVV10 relaxation in our DFT code, with the learned potential PET-MAD choosing the steps, 14 runs (230 to 235 atoms): 83 to 1,729 s each on 16 vCPUs (AMD EPYC, Intel Xeon, Intel Xeon 6975P-C).", "r²SCAN+rVV10 single point in our DFT code, with a search for lower electronic states, 17 runs (230 to 235 atoms): 181 to 533 s each on 16 vCPUs (AMD EPYC, Intel Xeon, Intel Xeon 6975P-C).", "search for the step's paths with the learned potential PET-MAD and D3(BJ), 2 runs (235 atoms): 2,744 to 7,033 s each on 16 vCPUs (AMD EPYC).", "r²SCAN+rVV10 relaxation of a molecule in our DFT code, with the learned potential PET-MAD choosing the steps (5 atoms): 15 s on 8 vCPUs (AMD EPYC).", "r²SCAN+rVV10 single point of a molecule in our DFT code, with a search for lower electronic states (5 atoms): 18 s on 8 vCPUs (AMD EPYC).", "r²SCAN+rVV10 search for saddles and their ends in our DFT code, with the learned potential PET-MAD choosing the steps, 3 runs (235 atoms): 5,021 to 47,599 s each on 16 vCPUs (AMD EPYC).", "search for the lowest product with the learned potential PET-MAD and D3(BJ) (235 atoms): 385 s on 16 vCPUs (Intel Xeon).", "rev-vdW-DF2 single point of a molecule in our DFT code, with a search for lower electronic states (5 atoms): 12 s on 8 vCPUs (AMD EPYC).", "RPBE single point of a molecule in our DFT code, with a search for lower electronic states (5 atoms): 7 s on 8 vCPUs (AMD EPYC).", "HSE06-D3(BJ) single point of a molecule in our DFT code, with a search for lower electronic states (5 atoms): 16 s on 8 vCPUs (AMD EPYC).", "rev-vdW-DF2 single point in our DFT code, with a search for lower electronic states, 3 runs (230 to 235 atoms): 132 to 325 s each on 16 vCPUs (AMD EPYC, Intel Xeon).", "RPBE single point in our DFT code, with a search for lower electronic states, 3 runs (230 to 235 atoms): 189 to 405 s each on 16 vCPUs (Intel Xeon).", "HSE06-D3(BJ) single point in our DFT code, with a search for lower electronic states, 2 runs (230 to 235 atoms): 25 to 34 s each on one H200.", "r²SCAN+rVV10 force constants by finite differences in our DFT code, 5 runs (230 to 235 atoms): 2,741 to 7,334 s each on 16 vCPUs (AMD EPYC, Intel Xeon).", "r²SCAN+rVV10 force constants by finite differences in our DFT code (5 atoms): 65 s on 8 vCPUs (AMD EPYC).", "HSE06-D3(BJ) single point in our DFT code, with a search for lower electronic states (235 atoms): 35 s on one H100.", "ωB97M-V single point in our DFT code, with a search for lower electronic states (235 atoms): 98 s on one H100.", "rev-vdW-DF2 single points on 3 structures in our DFT code, with a search for lower electronic states (235 atoms): 1,385 s on 16 vCPUs (Intel Xeon).", "RPBE single points on 3 structures in our DFT code, with a search for lower electronic states (235 atoms): 1,127 s on 16 vCPUs (Intel Xeon).", "HSE06-D3(BJ) single points on 3 structures in our DFT code, with a search for lower electronic states (235 atoms): 87 s on one H100."]}